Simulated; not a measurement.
{"material": "amorphous Si₉₃O₇ at 2.376 g/cm³", "family": "covalent amorphous films", "design": {"base": "Si", "second": "O", "second_percent": 7, "third": null, "third_percent": 0, "fourth": null, "fourth_percent": 0, "packing": 101}, "nominal_atomic_percent": {"O": 7.0, "Si": 93.0}, "method": "One cell of this glass, which learned potentials quenched from the melt and DFT then relaxed. One cell's values scatter about the glass's. Springs hindered gas molecules from forming while it was hot, and where there is Si they also hinder any O from bonding to C or H. The density is an input. So fast a quench leaves far more dangling bonds than a real film has, and the composition may really crystallise or unmix. VASP then calculated the cells in r²SCAN+rVV10 at one k-point, without spin. A learned potential proposes how the ions follow a strain or a field, and directions in which it slides are pinned. That can leave one cell's modulus a fifth too high. The moduli are Voigt's averages, an upper bound. Neighbours are counted within 0.4 Å of the sum of their covalent radii but not across four-membered rings, and their means are over the atoms other than hydrogen. The mean bond length averages each kind of bond's median, and leaves out bonds to hydrogen. The formation energy is from the elements' crystals and molecules, with no correction. The electrons' responses are plain r²SCAN's. The spectrum is of independent electrons on a finer mesh, with the empty bands raised by HSE06's shift. The index is at 633 nm, from ε∞ in a finite field, with that spectrum's dispersion.", "check_against_measurements": {"summary": "Against measurements on deposited films, at their measured densities, this method's mean error, and its root-mean-square error in a change, were: Young's modulus 15% high and 31% (9 cases, and 4 with no value); index 31% high and 76% (10 cases, and 7 with no value); dielectric constant κ 4% low and 23% (13 cases, and 1 with no value). Over amorphous materials of all sorts, they were 1% high and 2% for 50 bond lengths, and 1% high and 13% for 53 coordination numbers. The index did no better than predicting no change. No formation energy or thermal conductivity was compared.", "properties": {"Young's modulus": {"bar": "missed, with an error in a change of 31%, against a bar of 22% and 143% for predicting no change", "least_change_taken_as_resolved": "37%"}, "dielectric constant κ": {"bar": "missed, with an error in a change of 23%, against a bar of 15% and 40% for predicting no change", "least_change_taken_as_resolved": "27%"}, "mean bond length": {"bar": "missed, with an error in a change of 2.7% among films, against a bar of 2% and 22% for predicting no change", "least_change_taken_as_resolved": "4%"}, "mean coordination number": {"bar": "missed, with an error in a change of 13% (15% among films), against a bar of 10% and 69% for predicting no change", "least_change_taken_as_resolved": "17%"}}, "failed": {"refractive index": "an error in a change of 76%, against a bar of 3.5% and 18% for predicting no change"}}, "atoms_in_the_cell": {"O": 7, "Si": 93}, "density_g_per_cm3": 2.376, "youngs_modulus_gpa": 110.302, "mean_coordination": 3.84, "mean_bond_length_angstrom": 2.303, "formation_energy_ev_per_atom": -0.005, "pressure_gpa": 1.164, "bulk_modulus_gpa": 70.844, "shear_modulus_gpa": 44.459, "failures": [], "structure_from_the_learned_potential": {"cubic_cell_side_angstrom": 12.394, "positions_angstrom": {"O": [[3.363, 1.24, 9.618], [2.677, 3.091, 11.155], [1.496, 5.133, 12.148], [2.879, 0.589, 12.14], [3.314, 3.865, 1.147], [0.928, 2.712, 0.651], [2.232, 1.648, 2.554]], "Si": [[2.442, 9.636, 4.346], [5.94, 7.932, 9.614], [2.341, 8.169, 9.471], [11.17, 0.301, 11.967], [11.564, 2.006, 8.513], [10.559, 7.957, 10.035], [9.639, 8.133, 4.262], [4.122, 9.83, 12.374], [10.86, 4.63, 0.821], [4.314, 8.469, 2.002], [5.275, 0.551, 2.538], [2.35, 3.787, 5.582], [1.872, 6.365, 2.745], [7.6, 9.998, 1.995], [6.171, 11.896, 4.418], [5.982, 8.268, 5.254], [7.004, 11.339, 8.034], [4.189, 3.796, 4.088], [2.631, 10.021, 6.721], [0.035, 5.86, 11.933], [9.292, 9.89, 5.832], [9.413, 2.593, 3.737], [3.019, 4.968, 7.487], [9.161, 11.505, 9.037], [8.127, 6.283, 7.276], [1.94, 8.576, 2.05], [2.394, 1.388, 5.65], [8.84, 5.719, 0.247], [9.312, 11.531, 2.61], [4.114, 8.629, 8.01], [0.894, 8.078, 12.318], [9.758, 7.844, 12.338], [8.471, 11.773, 4.745], [9.175, 1.406, 5.722], [0.486, 7.259, 6.478], [3.5, 1.597, 3.577], [1.416, 6.359, 8.448], [8.134, 2.461, 7.528], [0.76, 1.625, 1.885], [5.384, 10.735, 1.826], [7.486, 6.003, 2.177], [8.137, 4.573, 3.991], [8.738, 1.368, 1.899], [2.267, 11.412, 12.205], [10.767, 10.849, 7.412], [4.166, 6.953, 6.358], [9.404, 1.42, 9.125], [7.366, 9.271, 7.016], [5.955, 5.547, 6.976], [0.261, 0.842, 10.228], [11.767, 2.344, 3.626], [2.267, 7.311, 4.882], [8.209, 7.988, 8.812], [5.371, 6.447, 1.27], [11.872, 5.971, 9.685], [0.336, 10.7, 4.553], [7.827, 4.547, 10.728], [2.097, 3.707, 0.128], [0.303, 11.801, 1.126], [8.174, 9.556, 12.211], [11.42, 5.38, 6.216], [5.902, 2.467, 7.019], [0.255, 9.629, 6.708], [7.525, 8.06, 3.375], [0.216, 4.319, 4.54], [2.383, 1.534, 10.87], [0.314, 9.159, 10.253], [5.667, 0.19, 6.557], [3.54, 12.03, 9.21], [11.076, 4.308, 8.309], [5.81, 11.717, 9.996], [4.94, 4.04, 8.509], [5.046, 6.399, 11.3], [1.398, 11.199, 10.021], [0.319, 0.625, 4.977], [5.491, 4.143, 10.83], [6.102, 9.702, 11.068], [3.133, 7.748, 11.597], [10.935, 8.054, 2.227], [9.393, 6.085, 5.339], [4.756, 9.879, 4.041], [10.2, 2.309, 0.329], [6.182, 3.995, 5.237], [8.768, 4.478, 8.524], [7.149, 0.609, 11.559], [11.482, 10.386, 2.57], [6.567, 1.834, 1.085], [3.436, 12.156, 6.942], [8.599, 2.38, 11.039], [3.733, 5.057, 2.204], [11.995, 5.772, 2.649], [11.188, 0.662, 6.665], [9.089, 11.544, 11.392]]}}, "structure_relaxed_by_dft": {"cubic_cell_side_angstrom": 12.394, "positions_angstrom": {"O": [[3.303, 1.276, 9.559], [2.693, 3.088, 11.159], [1.435, 5.109, 12.041], [2.919, 0.58, 12.095], [3.318, 3.984, 1.092], [0.951, 2.735, 0.686], [2.291, 1.554, 2.495]], "Si": [[2.547, 9.552, 4.56], [5.914, 7.958, 9.736], [2.277, 8.109, 9.534], [11.156, 0.306, 11.979], [11.562, 2.018, 8.526], [10.475, 7.982, 10.037], [9.844, 8.152, 4.308], [4.035, 9.775, 0.028], [10.843, 4.61, 0.819], [4.139, 8.48, 2.108], [5.332, 0.486, 2.538], [2.335, 3.728, 5.598], [1.858, 6.463, 2.752], [7.687, 10.055, 1.997], [6.235, 11.834, 4.429], [6.344, 8.256, 5.107], [7.017, 11.41, 8.015], [4.149, 3.78, 4.048], [2.728, 9.985, 6.85], [12.353, 5.807, 11.878], [9.408, 9.932, 5.846], [9.468, 2.577, 3.708], [2.76, 4.731, 7.683], [9.179, 11.496, 9.038], [8.008, 6.28, 7.258], [1.658, 8.696, 2.073], [2.402, 1.334, 5.622], [8.839, 5.724, 0.206], [9.411, 11.566, 2.596], [4.066, 8.442, 8.092], [0.759, 8.015, 12.352], [9.723, 7.864, 12.346], [8.553, 11.777, 4.732], [9.215, 1.432, 5.71], [0.469, 7.247, 6.532], [3.536, 1.542, 3.548], [1.287, 6.313, 8.558], [8.121, 2.444, 7.508], [0.792, 1.606, 1.884], [5.407, 10.638, 1.952], [7.537, 6.043, 2.162], [8.219, 4.579, 3.949], [8.719, 1.365, 1.898], [2.263, 11.421, 12.214], [10.832, 10.887, 7.462], [3.812, 6.584, 6.677], [9.391, 1.412, 9.109], [7.455, 9.361, 6.981], [5.979, 6.159, 6.087], [0.247, 0.847, 10.242], [11.802, 2.28, 3.619], [2.264, 7.243, 4.958], [8.144, 8.008, 8.79], [5.39, 6.532, 1.342], [11.705, 5.969, 9.683], [0.447, 10.641, 4.62], [7.869, 4.533, 10.678], [2.092, 3.734, 0.105], [0.308, 11.798, 1.116], [8.159, 9.59, 12.21], [11.412, 5.366, 6.227], [5.914, 2.617, 6.963], [0.324, 9.628, 6.818], [7.799, 8.122, 3.269], [0.194, 4.261, 4.569], [2.375, 1.543, 10.86], [0.266, 9.158, 10.284], [5.722, 0.303, 6.51], [3.54, 12.069, 9.177], [11.007, 4.295, 8.28], [5.81, 11.753, 9.994], [4.796, 3.984, 8.524], [4.997, 6.417, 11.387], [1.394, 11.186, 10.017], [0.324, 0.56, 4.971], [5.531, 4.271, 10.636], [6.035, 9.766, 11.139], [3.029, 7.671, 11.664], [11.035, 8.026, 2.21], [9.398, 6.112, 5.364], [4.826, 9.781, 4.152], [10.187, 2.32, 0.335], [6.19, 4.069, 5.093], [8.707, 4.477, 8.454], [7.152, 0.641, 11.55], [11.599, 10.348, 2.615], [6.552, 1.849, 1.085], [3.511, 12.146, 6.906], [8.612, 2.383, 11.021], [3.711, 5.13, 2.208], [12.022, 5.704, 2.654], [11.226, 0.681, 6.676], [9.071, 11.556, 11.379]]}}, "run_times": ["melt and quenches on learned NEPs in LAMMPS, and an anneal on PET-MAD-S 1.6, 6 runs (100 atoms): 2,596 to 4,026 s each on 4 vCPUs (AMD EPYC).", "r²SCAN+rVV10 relaxation in VASP, 6 runs (100 atoms): 386 to 3,046 s each on 16 vCPUs (AMD EPYC, Intel Xeon).", "r²SCAN response to a field in VASP, 4 runs (100 atoms): 1,372 to 2,718 s each on 16 vCPUs (AMD EPYC).", "r²SCAN+rVV10 force constants in VASP, 4 runs (100 atoms): 910 to 1,575 s each on 16 vCPUs (AMD EPYC).", "r²SCAN+rVV10 elastic constants in VASP, 6 runs (100 atoms): 1,148 to 1,793 s each on 16 vCPUs (AMD EPYC, Intel Xeon).", "HSE06 levels in VASP, 4 runs (100 atoms): 149 to 424 s each on 16 vCPUs (AMD EPYC).", "r²SCAN optical spectrum in VASP, 4 runs (100 atoms): 818 to 1,618 s each on 16 vCPUs (AMD EPYC, Intel Xeon)."]}